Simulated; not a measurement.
{"molecule": "SiF2(SH)", "what": "The cross section and rate for the ionisation of difluoro(sulfanyl)silicon by electrons, with its polarisability, in the gas", "formula": "HF2SSi", "ligands": {"SH": "sulfanyl"}, "about": "Each species is calculated as one molecule in vacuum, in its lowest form found. Molecules are chosen to fill series, and some have never been made.", "series": ["The ions of Si(SH)X2, in the gas", "The ions of SiF2X, in the gas", "The ions of SiFₙ(SH), in the gas", "The ions of SiF₃₋ₙ(SH)ₙ, in the gas"], "method": {"structure": "The lowest form found of the neutral, a doublet, from starts that the learned potential OrbMol-v2 proposed. It was relaxed in ωB97X-D3(BJ), in PySCF.", "cross_section": "The binary-encounter-Bethe (BEB) model of Kim and Rudd (Phys. Rev. A 50, 3954), a formula with no fitted constant, on the binding and kinetic energies of Hartree–Fock orbitals from PySCF 2.15.1. Those are in def2-TZVP. The level with the largest share (90%) of the orbital that ωB97X-D3(BJ)'s ion lacks is moved to ωB97M-V's vertical ionisation energy, as is any that lies above that, and the others keep Hartree–Fock's energies, which are often too deep. The rates depend strongly on those levels, so they're rougher than the peak. It's the total over all the ions that a collision gives, but leaves out excitation followed by autoionisation. Orbitals of like energies are listed together. Atoms beyond Ne have that basis uncontracted, and SBKJC core potentials, after Huo and Kim (Chem. Phys. Lett. 319, 576). Ionisation from those cores is left out.", "on_G₀W₀'s_levels": "The same sum, on ωB97X-D3(BJ)'s orbitals in that basis, with their binding energies from PySCF's G₀W₀ (density-fitted, by analytic continuation), and with no level moved. Each estimates a band of the photoelectron spectrum, without spin–orbit coupling, though beyond about 20 eV a real band often breaks up into satellites. Levels that DFT puts deeper than 40 eV only keep DFT's energies, and are marked so. A level's make-up is Löwdin's, in the free atoms' orbitals. Each spin has levels of its own, which only roughly stand for the ion's multiplets.", "dipole_and_polarisability": "ωB97M-V without its VV10 term, in PySCF, with all electrons in x2c-TZVPPall and diffuse functions. The polarisability is the electronic part alone, from the dipole in small static fields."}, "checks_against_measurements": ["On 13 measured peak cross sections of main-group molecules (etchants, CO2 and halides of Si, Ga, Ge and Sn), BEB on Hartree–Fock's levels is off by a mean of 1.54 Å² (20.6%), and it misses the limits that were set beforehand (20% in values, 50% in their differences, and 85% of those with the right sign). Its mean signed error is -9.8%, and its largest is 3.71 Å². Its differences between related molecules are 38% off, and 10 of the 11 that are clearly not zero have the right sign. On those 13, BEB on G₀W₀'s levels is off by 22.7%, and misses the limits too. On 7 more (alcohols, oxides of nitrogen and C2H2), which are too few to judge, the two are off by 12.5% and 20.6%, or 16.1% and 19.5% with a rough value for SiMe4.", "The rates, and the cross sections away from the peak, aren't checked.", "On 240 measured photoelectron bands up to 20 eV, of 50 small closed-shell molecules with no metal (matched in order), G₀W₀ is off by a mean of 0.24 eV (1.6%) and at most 1.0 eV, which passes the limit of 3% that was set beforehand. On 58 measured first bands of closed shells, many with heavy atoms, G₀W₀ is off by a mean of 0.15 eV (1.3%) and at most 0.5 eV, which passes the limit of 3% that was set beforehand. Radicals' aren't checked.", "On 16 measured polarisabilities (of hydrides, halides, three metallocenes and OsO4), ωB97M-V is off by a mean of 0.31 Å³ (3.6%), which passes the limit of 6% that was set beforehand, as do its trends. It had no case like this one, so this counts as unchecked."], "vertical_ionisation_energy_eV": {"ωB97M-V": 9.09, "PBE0-D3(BJ)": 9.3, "r²SCAN-D4": 9.27, "B2GP-PLYP-D3(BJ)": 9.21, "CCSD(T)": 9.19}, "Hartree–Fock_orbitals_[binding_eV,kinetic_eV,electrons]": [[10.2, 23.8, 1, "moved to the ionisation energy"], [11.2, 18.6, 1], [11.6, 20.3, 1], [13.5, 22.8, 1], [14.5, 23.5, 1], [15.7, 27.7, 2], [18.0, 84.6, 3], [18.6, 79.6, 2], [19.2, 74.3, 3], [19.9, 79.2, 2], [21.4, 68.1, 1], [21.9, 65.1, 1], [27.2, 12.3, 2], [43.8, 102.6, 4], [715.9, 1013.4, 4]], "BEB_cross_section_Å²": {"10 eV": 0.0899, "12 eV": 0.371, "15 eV": 1.07, "20 eV": 2.48, "30 eV": 4.98, "50 eV": 7.19, "70 eV": 7.8, "100 eV": 7.77, "200 eV": 6.41, "500 eV": 3.91, "1000 eV": 2.41}, "its_peak": {"eV": 82, "Å²": 7.86}, "BEB_rate_coefficient_for_Maxwellian_electrons_m³_per_s": {"kT = 2 eV": {"value": 2e-16, "with_the_methods'_highest_and_lowest_ionisation_energies": [1.8e-16, 2e-16]}, "kT = 3 eV": {"value": 1.5e-15, "with_the_methods'_highest_and_lowest_ionisation_energies": [1.4e-15, 1.5e-15]}, "kT = 5 eV": {"value": 9.6e-15, "with_the_methods'_highest_and_lowest_ionisation_energies": [9.3e-15, 9.6e-15]}, "kT = 10 eV": {"value": 5e-14, "with_the_methods'_highest_and_lowest_ionisation_energies": [5e-14, 5e-14]}}, "on_G₀W₀'s_levels": {"G₀W₀_levels_[binding_eV,kinetic_eV,electrons,make-up]": [[9.5, 27.6, 1, "30% Si 3p, 28% S 3p"], [10.9, 20.1, 1, "91% S 3p"], [11.1, 21.5, 1, "86% S 3p"], [13.1, 28.2, 1, "64% S 3p"], [13.7, 30.3, 1, "57% S 3p"], [14.9, 44.2, 1, "37% S 3p, 35% F 2p"], [15.0, 46.5, 1, "38% F 2p, 35% S 3p"], [15.8, 80.8, 3, "91% F 2p"], [16.2, 79.9, 1, "93% F 2p"], [16.8, 69.9, 2, "82% F 2p"], [17.0, 64.2, 1, "73% F 2p"], [17.0, 72.3, 1, "86% F 2p"], [17.8, 79.2, 2, "90% F 2p"], [19.5, 63.5, 2, "69% F 2p"], [23.6, 12.4, 2, "66% S 3s"], [37.7, 102.8, 4, "86% F 2s"], [674.2, 1012.9, 4, "100% F 1s", "DFT's"]], "BEB_cross_section_Å²": {"10 eV": 0.0424, "12 eV": 0.341, "15 eV": 1.07, "20 eV": 2.76, "30 eV": 5.54, "50 eV": 7.95, "70 eV": 8.62, "100 eV": 8.57, "200 eV": 7.07, "500 eV": 4.31, "1000 eV": 2.65}, "its_peak": {"eV": 82, "Å²": 8.68}, "BEB_rate_coefficient_for_Maxwellian_electrons_m³_per_s": {"kT = 2 eV": 1.9e-16, "kT = 3 eV": 1.5e-15, "kT = 5 eV": 1e-14, "kT = 10 eV": 5.5e-14}, "agreement": "Its first level, at 9.47 eV, is 4% above ωB97M-V's vertical ionisation energy. Its peak is 10% above that on Hartree–Fock's levels, and its rate at kT = 3 eV is 1% above theirs."}, "in_ωB97M-V": {"dipole_moment_D": 1.75, "mean_polarisability_Å³": 7.42}, "atoms_in_ωB97X-D3(BJ)_Å": "Si 0.000 0.000 0.000; F -0.200 -0.934 -1.278; F 0.641 1.368 -0.522; S -1.947 0.300 0.792; H -1.484 1.069 1.788", "run_times": ["ωB97X-D3(BJ) relaxations of a neutral species, with its vibrations, and its single points in four functionals and with spin–orbit coupling, and its ions at that structure, its Hartree–Fock orbitals and its dipole in small fields, in PySCF (5 atoms): 287 s on 4 vCPUs (AMD EPYC).", "ωB97X-D3(BJ) single points of a neutral and its cation, with the neutral's Hartree–Fock orbitals and G0W0 levels, in PySCF (5 atoms): 48 s on 4 vCPUs (AMD EPYC)."]}